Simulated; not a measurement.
{"material": "amorphous SiO₂/largely crystalline HfO₂ with an oxide layer of 50% Mg and 50% Sr", "family": "dipole layers between amorphous silica and largely crystalline hafnia", "design": {"dopant": "Mg", "codopant": "Sr", "share": 50}, "added_cations_1e14_per_cm2": {"Mg": 3.63, "Sr": 3.63}, "method": "Learned potentials made this structure. NEP89 quenched the two films, and PET-MAD relaxed them, and then, with every mass set to 25 u, melted the middle of the stack at 5000 K, held it at 3200 K for 4.5 ps, cooled it to 1400 K in 9 ps and then to 100 K, and relaxed it. r²SCAN at 500 eV (PAW, Γ point, dipole correction) then relaxed it for up to 12 steps, towards 0.12 eV/Å. Atoms tagged 0 stayed where the potentials put them, and those tagged 2 moved as one body. The undoped stacks' and crystalline oxides' values were calculated beforehand in the DFT code, with the same PAW files. A threshold shift is the vacuum step of a blank, which is the same stack with a layer of HfO₂, less this stack's.", "check_against_measurements": "This method missed its check: for six elements, differences between mean shifts were 0.32 V off, where 0.25 was allowed and predicting no change gives 0.44. That supports a large change's direction, and not its size. The other quantities are unchecked. Measured with Sr alone, in other stacks: the most negative of five caps of unknown dose (Kirsch et al., Applied Physics Letters, 2008), whose shifts were 0.25 to 0.6 V in size (Sivasubramani et al., VLSI Symposium 2007).", "limits": "There is no silicon channel, gate metal or fixed charge, and the layer was put at the interface by hand. The potentials have no explicit long-range electrostatics. PET-MAD's energies favour large dipoles more than r²SCAN's do, so it probably exaggerates differences between layers. The slab's free faces can set its gap. The melt's height is fixed by an assumed volume for each oxide, which the added thickness mostly repeats.", "note": "This is one small glass. Its step scatters from glass to glass by 0.6 to 1.2 V, depending on the layer, so only the mean of many is a prediction. A state's shares are as the DFT code divides it among the atoms, and another division would give other shares.", "zero_of_the_shifts": "The blank only adds HfO₂ to HfO₂, which should shift nothing, yet its vacuum step lies 0.26 ± 0.05 V from that of the stack with no layer, for an unknown cause. So the zero of these shifts is unsure by about that much, and those from the blank were mostly more negative than the measured ones.", "threshold_shift_of_all_cells_V": {"mean": -0.717, "standard_error": 0.08, "cells": 128, "mean_from_the_stack_with_no_layer": -0.452}, "r2SCAN": {"vacuum_step_hafnia_less_silica_eV": -1.279, "slab_gap_eV": 3.573, "highest_filled_state_shares": {"O": 0.94, "Si": 0.01, "Hf": 0.03, "Sr": 0.01, "Mg": 0.01}, "lowest_empty_state_shares": {"O": 0.39, "Si": 0.0, "Hf": 0.61, "Sr": 0.0, "Mg": 0.0}, "threshold_shift_V": -0.648, "largest_force_left_eV_per_angstrom": 0.487, "dopants": {"Mg": {"effective_coordination_number": 3.69, "oxygen_bond_angstrom": 1.975, "share_of_its_oxygens_on_Si": 0.79, "share_of_its_oxygens_on_Hf": 0.21}, "Sr": {"effective_coordination_number": 5.64, "oxygen_bond_angstrom": 2.519, "share_of_its_oxygens_on_Si": 0.52, "share_of_its_oxygens_on_Hf": 0.67}}, "Si_O_Si_bridges": 41, "oxygens_on_one_Si": 14, "O_O_bonds": 0}, "structure_from_the_learned_potentials": {"cell_angstrom": [10.5, 10.5, 29.0], "elements": "O O O O Si O O Si Si Si O O Si O O O O Si Si O O O O O Si Si O Si O O O O O Si Si Si O Si Si Si Si O O O O O O Si O O O O O O O O O O Si Si Si O O Si O O Si O O O Si O O O O O Hf O O Hf O O O O Hf O O O O O O O Hf O Hf O Hf O O Hf O O Hf Hf Hf Hf O Hf Hf O O Hf O O Hf O O O O O O Hf Hf O Hf O O O O O Hf Hf Hf O O Hf O Hf O O Hf O O O O Sr O O O O O O Mg Sr Mg O Mg Sr Mg Sr", "tags": "1011010000011000100100010110010101111111100011011001010111101110100100012111122221221221111122111222111211122112121221212111211212122222122112221111111111111111", "positions_angstrom": [[2.154, 9.754, 10.161], [8.428, 9.501, 7.61], [1.275, 2.613, 9.78], [1.14, 3.923, 12.264], [6.46, 1.243, 6.134], [7.429, 6.908, 11.793], [7.334, 5.438, 5.851], [0.918, 10.482, 6.648], [5.293, 10.36, 8.378], [8.407, 6.592, 6.309], [3.147, 2.494, 6.217], [7.45, 3.822, 14.781], [6.585, 8.163, 11.203], [2.041, 4.934, 6.187], [6.105, 4.55, 8.1], [6.341, 0.931, 7.726], [5.191, 0.107, 9.967], [0.314, 2.493, 8.46], [7.405, 8.448, 8.306], [4.934, 1.417, 12.134], [0.814, 1.424, 7.37], [8.409, 8.034, 5.478], [5.873, 8.886, 7.917], [5.039, 7.729, 10.447], [0.693, 5.272, 7.055], [3.906, 8.238, 13.764], [7.99, 0.527, 15.151], [3.574, 0.929, 6.262], [9.287, 2.164, 8.854], [5.347, 2.734, 9.879], [3.861, 0.274, 7.738], [2.797, 7.873, 14.828], [2.281, 0.068, 5.75], [0.744, 9.474, 9.506], [9.597, 0.693, 14.853], [0.48, 5.195, 13.186], [9.726, 2.226, 14.23], [1.002, 6.502, 9.849], [9.102, 1.298, 10.259], [9.024, 3.64, 14.672], [3.433, 0.904, 12.851], [7.872, 6.982, 7.801], [10.147, 10.115, 5.699], [5.003, 0.852, 5.464], [6.166, 9.317, 12.168], [0.219, 7.974, 10.004], [0.218, 3.897, 7.719], [5.834, 1.445, 10.746], [0.137, 6.796, 12.931], [9.927, 5.966, 6.284], [1.153, 6.205, 8.282], [9.776, 4.035, 16.075], [7.592, 0.254, 5.473], [10.43, 0.938, 16.278], [3.555, 4.084, 8.227], [7.475, 1.308, 10.707], [1.425, 5.061, 14.488], [4.664, 5.143, 10.429], [1.01, 2.544, 11.405], [6.264, 4.364, 6.469], [4.04, 6.532, 11.012], [9.937, 10.414, 9.951], [2.527, 6.677, 10.479], [4.898, 4.13, 9.141], [10.463, 5.545, 10.552], [6.743, 2.852, 6.019], [3.355, 4.049, 6.602], [2.18, 1.512, 11.988], [0.94, 9.397, 7.852], [4.732, 4.597, 5.913], [8.635, 9.6, 6.001], [7.521, 8.568, 9.899], [4.543, 9.492, 21.721], [6.732, 8.814, 17.319], [6.013, 0.454, 19.185], [0.84, 0.516, 19.234], [9.279, 4.258, 17.969], [7.312, 0.746, 23.481], [2.014, 9.49, 21.515], [0.772, 2.493, 23.103], [7.312, 7.748, 23.492], [0.148, 7.408, 16.182], [7.312, 4.241, 23.487], [4.869, 4.246, 23.529], [4.496, 0.872, 17.884], [4.868, 7.74, 23.532], [4.547, 2.495, 21.716], [8.539, 7.68, 19.849], [8.451, 0.757, 19.887], [8.034, 4.215, 19.773], [2.855, 4.254, 19.715], [3.328, 9.722, 17.826], [6.017, 2.493, 23.11], [9.79, 9.492, 21.724], [4.131, 4.246, 17.687], [0.097, 5.637, 18.683], [7.042, 2.284, 19.436], [4.87, 0.745, 23.532], [7.263, 6.001, 21.532], [6.016, 9.492, 23.113], [5.37, 2.787, 18.474], [0.884, 8.015, 18.929], [9.723, 0.932, 18.12], [0.767, 5.993, 23.106], [1.922, 2.35, 19.412], [2.182, 9.478, 19.4], [2.737, 5.898, 17.503], [3.429, 7.743, 22.001], [6.011, 5.994, 23.113], [8.145, 8.034, 14.881], [9.081, 9.508, 18.008], [8.676, 7.744, 22.014], [2.927, 2.352, 17.664], [7.262, 9.494, 21.528], [9.717, 7.54, 17.864], [4.546, 5.995, 21.713], [10.124, 4.247, 23.534], [5.43, 0.453, 16.254], [2.065, 7.746, 23.479], [5.979, 7.879, 19.587], [9.792, 5.996, 21.72], [1.912, 6.164, 19.335], [7.293, 9.343, 19.242], [3.285, 0.817, 19.902], [3.432, 4.244, 21.998], [8.225, 6.057, 17.754], [0.172, 2.886, 18.639], [2.019, 2.495, 21.515], [3.193, 7.697, 19.881], [2.065, 4.24, 23.472], [7.005, 6.196, 19.422], [3.434, 0.743, 21.998], [8.68, 4.245, 22.012], [10.125, 0.744, 23.532], [9.794, 2.497, 21.72], [0.77, 9.49, 23.105], [9.429, 4.704, 13.504], [8.682, 0.744, 22.01], [2.065, 0.741, 23.469], [5.491, 5.549, 18.311], [6.86, 9.391, 15.448], [2.016, 5.999, 21.519], [10.123, 7.741, 23.536], [7.267, 2.499, 21.526], [3.522, 9.688, 12.845], [5.705, 2.278, 14.75], [10.25, 10.026, 14.028], [9.957, 1.998, 11.463], [4.327, 4.015, 15.834], [5.302, 8.291, 14.632], [4.074, 6.965, 12.62], [3.427, 1.483, 14.305], [1.809, 6.489, 15.709], [1.748, 2.791, 15.357], [10.097, 8.148, 14.41], [8.234, 2.391, 17.838], [9.369, 6.924, 11.356], [4.555, 7.713, 17.382], [3.856, 9.37, 10.885], [6.989, 6.154, 14.036]]}, "structure_after_r2SCAN": {"cell_angstrom": [10.5, 10.5, 29.0], "elements": "O O O O Si O O Si Si Si O O Si O O O O Si Si O O O O O Si Si O Si O O O O O Si Si Si O Si Si Si Si O O O O O O Si O O O O O O O O O O Si Si Si O O Si O O Si O O O Si O O O O O Hf O O Hf O O O O Hf O O O O O O O Hf O Hf O Hf O O Hf O O Hf Hf Hf Hf O Hf Hf O O Hf O O Hf O O O O O O Hf Hf O Hf O O O O O Hf Hf Hf O O Hf O Hf O O Hf O O O O Sr O O O O O O Mg Sr Mg O Mg Sr Mg Sr", "tags": "1011010000011000100100010110010101111111100011011001010111101110100100012111122221221221111122111222111211122112121221212111211212122222122112221111111111111111", "positions_angstrom": [[1.923, 9.829, 10.169], [8.428, 9.501, 7.61], [1.385, 2.53, 9.676], [1.411, 3.738, 12.116], [6.46, 1.243, 6.134], [7.359, 6.676, 11.68], [7.334, 5.438, 5.851], [0.918, 10.482, 6.648], [5.293, 10.36, 8.378], [8.407, 6.592, 6.309], [3.147, 2.494, 6.217], [7.454, 3.641, 13.978], [6.696, 8.106, 11.297], [2.041, 4.934, 6.187], [6.105, 4.55, 8.1], [6.341, 0.931, 7.726], [5.179, 0.07, 9.98], [0.314, 2.493, 8.46], [7.405, 8.448, 8.306], [5.022, 1.333, 12.134], [0.814, 1.424, 7.37], [8.409, 8.034, 5.478], [5.873, 8.886, 7.917], [5.073, 7.833, 10.622], [0.693, 5.272, 7.055], [3.773, 8.1, 13.644], [7.921, 0.391, 14.688], [3.574, 0.929, 6.262], [9.287, 2.164, 8.854], [5.321, 2.737, 9.897], [3.861, 0.274, 7.738], [2.577, 7.885, 14.622], [2.281, 0.068, 5.75], [0.578, 9.424, 9.474], [9.524, 0.531, 14.413], [0.683, 5.048, 12.918], [9.739, 2.072, 13.831], [1.046, 6.537, 9.836], [9.092, 1.251, 10.215], [9.024, 3.522, 14.098], [3.521, 0.777, 12.783], [7.872, 6.982, 7.801], [10.147, 10.115, 5.699], [5.003, 0.852, 5.464], [6.596, 9.118, 12.515], [0.134, 7.9, 9.961], [0.218, 3.897, 7.719], [5.847, 1.432, 10.717], [0.351, 6.666, 12.784], [9.927, 5.966, 6.284], [1.153, 6.205, 8.282], [9.586, 3.937, 15.58], [7.592, 0.254, 5.473], [10.353, 0.731, 15.841], [3.555, 4.084, 8.227], [7.48, 1.304, 10.683], [1.489, 4.846, 14.3], [4.666, 5.19, 10.373], [1.156, 2.378, 11.28], [6.264, 4.364, 6.469], [4.065, 6.562, 10.972], [9.749, 10.313, 9.854], [2.613, 6.908, 10.337], [4.898, 4.13, 9.141], [10.71, 5.41, 10.56], [6.743, 2.852, 6.019], [3.355, 4.049, 6.602], [2.306, 1.344, 11.866], [0.94, 9.397, 7.852], [4.732, 4.597, 5.913], [8.635, 9.6, 6.001], [7.46, 8.588, 9.915], [4.459, 9.288, 21.259], [6.786, 8.66, 16.796], [5.954, 0.263, 18.709], [0.81, 0.35, 18.792], [9.23, 4.063, 17.514], [7.228, 0.542, 23.019], [1.93, 9.286, 21.053], [0.688, 2.288, 22.641], [7.228, 7.544, 23.03], [0.061, 7.2, 15.818], [7.227, 4.037, 23.025], [4.784, 4.042, 23.067], [4.448, 0.649, 17.392], [4.784, 7.536, 23.07], [4.463, 2.29, 21.254], [8.482, 7.485, 19.407], [8.386, 0.58, 19.42], [8.01, 4.002, 19.322], [2.821, 4.051, 19.298], [3.25, 9.516, 17.372], [5.933, 2.289, 22.648], [9.706, 9.288, 21.262], [4.159, 4.097, 17.168], [0.047, 5.433, 18.245], [6.981, 2.086, 18.956], [4.786, 0.541, 23.07], [7.179, 5.797, 21.07], [5.931, 9.288, 22.651], [5.398, 2.568, 17.836], [0.834, 7.798, 18.51], [9.687, 0.742, 17.699], [0.682, 5.789, 22.644], [1.92, 2.18, 18.929], [2.112, 9.276, 18.944], [2.72, 5.695, 17.08], [3.345, 7.539, 21.539], [5.927, 5.79, 22.651], [8.101, 7.707, 14.499], [9.107, 9.322, 17.613], [8.592, 7.54, 21.552], [2.942, 2.232, 17.151], [7.177, 9.29, 21.066], [9.637, 7.337, 17.471], [4.462, 5.791, 21.251], [10.04, 4.043, 23.072], [5.395, 0.154, 15.814], [1.981, 7.542, 23.017], [5.952, 7.703, 19.093], [9.708, 5.792, 21.258], [1.872, 5.961, 18.892], [7.247, 9.164, 18.714], [3.244, 0.638, 19.424], [3.348, 4.04, 21.536], [8.139, 5.837, 17.315], [0.195, 2.7, 18.067], [1.934, 2.291, 21.053], [3.146, 7.503, 19.427], [1.981, 4.036, 23.01], [6.97, 6.001, 19.002], [3.35, 0.539, 21.536], [8.596, 4.041, 21.55], [10.041, 0.54, 23.07], [9.71, 2.292, 21.258], [0.686, 9.286, 22.643], [9.597, 4.546, 12.965], [8.598, 0.54, 21.548], [1.981, 0.537, 23.007], [5.391, 5.334, 18.054], [6.86, 9.159, 14.793], [1.932, 5.795, 21.057], [10.039, 7.537, 23.074], [7.183, 2.295, 21.064], [3.634, 9.562, 12.685], [5.815, 2.129, 14.565], [10.154, 9.85, 13.591], [10.091, 1.878, 11.339], [4.774, 4.247, 15.372], [5.14, 7.983, 14.516], [3.965, 6.77, 12.589], [3.446, 1.362, 14.228], [1.74, 6.361, 15.417], [1.531, 2.537, 15.038], [10.076, 7.992, 14.097], [8.193, 2.199, 17.376], [9.308, 6.415, 11.472], [4.58, 7.554, 17.019], [3.584, 9.273, 10.676], [6.525, 5.858, 13.957]]}, "run_times": ["melt and quench of 2 cells with the learned potential PET-MAD, 64 runs (160 atoms): 1,977 to 6,755 s each on 4 vCPUs (AMD EPYC, Intel Xeon).", "r²SCAN relaxation, 128 runs (160 atoms): 87 to 1,146 s each on 16 vCPUs (AMD EPYC, Intel Xeon).", "HSE06 single point, 4 runs (160 atoms): 406 to 487 s each on 16 vCPUs (AMD EPYC)."]}